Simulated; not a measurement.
{"formula": "CaTiVO5", "space_group": "C2/c", "property": "magnetic ordering temperature, exchange couplings and magnons", "method": {"name": "r²SCAN+U (U = 1.4 eV on Ti and 1 eV on V) fit to collinear orders' energies, with a classical Monte Carlo", "program": "The DFT code and UppASD 6.0.2", "known_error": "On oxides and fluorides with a U it was mostly too low, and came within a quarter of the measured ordering temperature for 7 of 9 in our first test but only 1 of 11 in a second, where it gave 0.1 to 2 times the measured one, and it was far too high for a ferromagnetic iodide."}, "notes": ["These values belong to the calculated collinear order, which may well not be the real one, and another order would have others.", "The couplings are from the energies of collinear orders, with the relaxed crystal held. 16 runs were made, in cells of up to 32 atoms. The k-meshes have 48 to 100 points.", "The model leaves out anisotropy, which can hold a collinear order against a small gain.", "The Curie–Weiss temperature is much rougher than an ordering temperature, and can have the wrong sign where couplings compete.", "A coupling's neighbours are the number of such pairs that an atom of its first site has, on average.", "With the same couplings, quantum spins S would have mean-field and Curie–Weiss temperatures (S + 1)/S times as large as these classical ones.", "With a U the couplings and magnons may still be too strong. Classical spins order too low, which can hide that in the temperature.", "The remaining notes are on the crystal's structure and ground state.", "r²SCAN+U can choose the wrong magnetic order, or give one to a crystal that really has none.", "A U can give moments to a compound with one d electron that really has none, as it does the metal SrVO₃, and VO₂, whose ions really pair."], "caution": "The crystal's structure or ground state is in some doubt; see the notes after the results.", "values": {"curie_temperature_K": null, "mean_field_temperature_K": null, "curie_weiss_temperature_K": 7.0, "model_keeps_the_order": false, "magnon_bandwidth_meV": null, "mean_spins_with_what_they_induce_μB": {"V": 1.0}, "chief_couplings": [{"pair": "V–V", "distance_Å": 4.05, "neighbours": 2, "J_meV": 0.59}, {"pair": "V–V", "distance_Å": 4.79, "neighbours": 2, "J_meV": -0.15}, {"pair": "V–V", "distance_Å": 5.59, "neighbours": 4, "J_meV": 0.41}, {"pair": "V–V", "distance_Å": 5.87, "neighbours": 2, "J_meV": 0.12}, {"pair": "V–V", "distance_Å": 6.59, "neighbours": 2, "J_meV": 0.01}, {"pair": "V–V", "distance_Å": 6.85, "neighbours": 2, "J_meV": -0.51}, {"pair": "V–V", "distance_Å": 7.16, "neighbours": 2, "J_meV": 0.03}]}, "structure": {"cell": {"a": 6.591, "b": 9.026, "c": 7.164, "beta": 112.54}, "sites": [["Ca", "4e", 0, 0.3231, 0.25], ["Ti", "4a", 0, 0, 0], ["V", "4e", 0, 0.6766, 0.25], ["O", "4e", 0, 0.0673, 0.25], ["O", "8f", 0.0999, 0.2045, 0.6036], ["O", "8f", 0.1833, 0.449, 0.9229]], "relaxed_in": "r²SCAN+U (U = 1.4 eV on Ti and 1 eV on V)", "starting_structure": "a calculated one from the Alexandria database"}, "ground_state": {"method": "r²SCAN+U", "program": "dft", "energy_above_hull_meV_per_atom": 62, "magnetic_order": "ferromagnetic", "kind_of_order_is_decided_in_this_method": false}, "notes_on_the_results": {"notes": ["They are fitted to E = −Σ J e·e over pairs of unit vectors, so a positive J favours parallel spins. There are 7 couplings, out to 7.2 Å, which take in those of longer bonds. The fit has no separate term for one bond within that reach, at 6.95 Å, so its coupling is either missing or taken in by others. The fit misses the energies by 0.01 meV per spin, where those energies span 3.1 meV per spin.", "All of one atom's couplings add up to: V +1.81 meV.", "Cooled in UppASD, the model ends in a spiral with a period of about 50 Å, 0.07 meV per spin below this order. That gain is 7.5% of the cooled state's energy. In that state the V–V pairs at 4.05 Å that are parallel in this order have a mean cosine of +0.60, and the V–V pairs at 6.85 Å that are parallel in this order have a mean cosine of +0.07.", "In a classical Monte Carlo (UppASD) the cooled state orders at 3.5 K, against 7.6 K in mean field. Since that state isn't the collinear order that was calculated, neither of its temperatures is given as a value.", "The remaining notes are on the crystal's structure and ground state.", "The magnetic order is undecided, since the lowest states are too close to rank with confidence.", "The gap depends on the order: in r²SCAN+U and on the same k-points, another state, with opposed spins and no net moment, has a gap that is 0.40 eV wider."]}, "run_times": {"this_property": ["r²SCAN+U single point, 16 runs (spin-polarised): from 10 s (16 atoms, 100 k-points) to 42 s (32 atoms, 48 k-points) on 16 vCPUs (AMD EPYC), summing to 7.3 min.", "UppASD, classical Heisenberg Monte Carlo temperature scan with the model's ground state (2 spins and 16 couplings per cell, supercells of some thousands of spins): 52 s on 16 vCPUs (AMD EPYC).", "Together these used 2.2 vCPU-hours."]}}